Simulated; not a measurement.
{"material": "amorphous SiO₂/largely crystalline HfO₂ with an oxide layer of B, at 3.6×10¹⁴ cations/cm²", "family": "thinner and thicker dipole layers between amorphous silica and largely crystalline hafnia", "design": {"dopant": "B", "codopant": null, "share": 50, "cations": 4}, "added_cations_1e14_per_cm2": {"B": 3.63}, "method": "Learned potentials made this structure. NEP89 quenched the two films, and PET-MAD relaxed them, and then, with every mass set to 25 u, melted the middle of the stack at 5000 K, held it at 3200 K for 4.5 ps, cooled it to 1400 K in 9 ps and then to 100 K, and relaxed it. r²SCAN at 500 eV (PAW, Γ point, dipole correction) then relaxed it for up to 12 steps, towards 0.12 eV/Å. Atoms tagged 0 stayed where the potentials put them, and those tagged 2 moved as one body. The undoped stacks' and crystalline oxides' values were calculated beforehand in the DFT code, with the same PAW files. A threshold shift is the vacuum step of a blank, which is the same stack with a layer of HfO₂, less this stack's. The blank's layer has as many cations as this one. What HSE06 adds to the blank is taken from a blank with eight. No cell was tested for whether bonds still join the silica to the hafnia.", "check_against_measurements": "At this dose the method failed its check. With La, Al and Y, mean shifts from the blank were 0.165 V off, where predicting no shift gives 0.166, though the three came out in the measured order. From the stack with no layer, which wasn't the check's zero, they were 0.05 V off. The measured values were interpolated or scaled from other doses, and the other elements and quantities are unchecked at this one. No measured shift was compared for B.", "limits": "There is no silicon channel, gate metal or fixed charge, and the layer was put at the interface by hand. The potentials have no explicit long-range electrostatics. PET-MAD's energies favour large dipoles more than r²SCAN's do, so it probably exaggerates differences between layers. The slab's free faces can set its gap. The melt's height is fixed by an assumed volume for each oxide, which the added thickness mostly repeats.", "note": "This is one small glass. Its step scatters from glass to glass by 0.6 to 1.2 V, depending on the layer, so only the mean of many is a prediction. A state's shares are as the DFT code divides it among the atoms, and another division would give other shares.", "zero_of_the_shifts": "The blank only adds HfO₂ to HfO₂, which should shift nothing, yet its vacuum step lies 0.21 ± 0.05 V from that of the stack with no layer, for an unknown cause. So the zero of these shifts is unsure by about that much, and those from the blank were mostly more negative than the measured ones. This layer's mean shift is negative from the blank and positive from the stack with no layer, so the calculation doesn't show which way it moves a threshold.", "threshold_shift_of_all_cells_V": {"mean": -0.098, "standard_error": 0.08, "cells": 127, "mean_from_the_stack_with_no_layer": 0.111}, "r2SCAN": {"vacuum_step_hafnia_less_silica_eV": -1.316, "slab_gap_eV": 4.233, "highest_filled_state_shares": {"O": 0.95, "Si": 0.0, "Hf": 0.05, "B": 0.0}, "lowest_empty_state_shares": {"O": 0.38, "Si": 0.0, "Hf": 0.61, "B": 0.0}, "threshold_shift_V": 0.143, "largest_force_left_eV_per_angstrom": 0.061, "dopants": {"B": {"effective_coordination_number": 2.72, "oxygen_bond_angstrom": 1.341, "share_of_its_oxygens_on_Si": 0.36, "share_of_its_oxygens_on_Hf": 0.64}}, "Si_O_Si_bridges": 41, "oxygens_on_one_Si": 14, "O_O_bonds": 0}, "structure_from_the_learned_potentials": {"cell_angstrom": [10.5, 10.5, 28.0], "elements": "O Si O Si O O O Si O O Si Si O O Si Si O Si O Si O O O O O O Si O O Si Si O Si O O O O O O O O O Si O Si Si Si Si O O O O O O O O Si Si O O O O Si Si O O Si O O O O Si O O Hf O Hf O O O O O O O Hf Hf O Hf O O O O O O O O O O O Hf O Hf O O O Hf Hf O Hf O Hf O O O O Hf O O O O O Hf Hf Hf O Hf O Hf O O O O O Hf Hf O Hf Hf Hf O Hf O Hf O O O O O B B B O O B", "tags": "1001101011100111000101100011100111001000000110010111100010001011001111101211211111111112221221112222222121112221222121212221111122212112222111221111111111", "positions_angstrom": [[5.847, 1.006, 12.353], [8.084, 5.656, 6.742], [2.458, 1.23, 7.938], [1.303, 2.199, 11.198], [4.085, 6.053, 10.044], [4.621, 7.228, 5.647], [2.109, 3.045, 10.048], [8.967, 0.831, 7.326], [4.053, 7.247, 12.339], [5.872, 8.124, 10.603], [3.399, 3.555, 12.796], [7.81, 8.662, 6.943], [7.625, 8.585, 8.576], [9.264, 4.306, 10.15], [3.18, 6.294, 11.364], [6.63, 9.216, 9.696], [8.011, 5.58, 8.37], [2.859, 3.557, 5.909], [8.404, 7.239, 6.415], [6.803, 5.432, 16.708], [5.014, 1.647, 7.384], [8.553, 6.684, 10.88], [10.325, 2.66, 11.75], [6.356, 9.006, 6.311], [0.539, 3.223, 8.106], [4.599, 8.04, 8.11], [6.013, 2.336, 11.475], [6.263, 6.996, 16.666], [8.827, 4.759, 12.686], [5.016, 5.669, 6.061], [3.93, 6.607, 8.536], [6.546, 6.358, 12.471], [1.24, 7.381, 9.371], [2.83, 4.937, 12.151], [9.648, 1.973, 6.377], [4.716, 5.544, 7.638], [1.171, 0.733, 10.56], [10.43, 6.488, 9.094], [6.643, 5.344, 5.977], [5.637, 10.237, 8.9], [2.336, 6.854, 8.294], [2.965, 3.714, 7.52], [6.07, 1.26, 8.531], [7.573, 2.818, 11.599], [1.624, 9.905, 15.046], [10.417, 3.417, 6.587], [4.815, 8.59, 6.581], [8.157, 6.265, 12.404], [9.85, 0.458, 8.62], [9.781, 9.596, 11.003], [5.968, 8.847, 13.162], [2.337, 2.352, 12.427], [1.81, 7.047, 10.883], [3.967, 4.629, 5.314], [7.546, 1.38, 7.884], [0.984, 8.976, 9.186], [5.618, 7.687, 12.16], [3.644, 0.997, 6.796], [3.87, 9.921, 6.366], [9.304, 4.615, 6.357], [4.889, 3.341, 12.154], [1.226, 3.705, 5.605], [9.052, 5.807, 9.59], [8.991, 3.566, 11.549], [8.76, 9.914, 6.538], [3.258, 1.998, 5.549], [0.16, 10.211, 9.803], [3.215, 9.808, 15.439], [5.802, 2.17, 9.866], [9.815, 3.933, 17.745], [8.406, 10.05, 12.86], [2.073, 2.758, 8.472], [4.725, 1.262, 15.045], [3.253, 9.11, 20.864], [6.749, 0.086, 13.792], [5.525, 4.465, 16.571], [1.501, 7.996, 21.15], [6.956, 2.026, 16.886], [2.984, 7.356, 17.22], [1.455, 5.748, 18.178], [8.839, 7.024, 13.657], [7.62, 5.559, 18.133], [10.394, 3.848, 14.904], [0.625, 9.312, 16.146], [4.576, 8.562, 17.198], [1.534, 2.631, 15.276], [3.836, 10.136, 17.99], [10.252, 0.083, 22.253], [8.5, 4.18, 22.679], [4.999, 4.18, 22.686], [1.371, 0.865, 14.474], [8.503, 1.374, 22.628], [1.503, 9.434, 22.677], [4.949, 2.064, 18.574], [1.078, 6.382, 14.162], [10.349, 1.803, 16.455], [10.251, 9.11, 20.864], [8.5, 9.432, 22.679], [5.001, 6.623, 22.629], [3.253, 5.33, 22.255], [10.248, 1.333, 20.668], [3.253, 0.079, 22.256], [1.498, 6.624, 22.622], [8.358, 2.408, 19.138], [1.497, 1.376, 22.625], [10.424, 9.234, 18.015], [10.228, 1.961, 18.51], [5.51, 9.65, 15.549], [6.751, 0.081, 22.255], [3.254, 3.86, 20.864], [8.5, 2.745, 21.153], [8.986, 0.154, 18.242], [6.747, 3.861, 20.865], [3.253, 1.333, 20.673], [5.002, 9.431, 22.682], [2.917, 1.222, 18.615], [6.746, 6.584, 20.673], [3.159, 3.575, 14.414], [6.749, 9.112, 20.863], [1.514, 2.693, 19.109], [10.251, 6.582, 20.669], [8.5, 7.996, 21.153], [6.75, 5.329, 22.257], [9.691, 5.78, 14.952], [8.879, 7.901, 18.97], [9.983, 5.728, 18.443], [2.868, 2.297, 16.81], [4.955, 2.607, 16.601], [1.504, 4.182, 22.679], [3.252, 6.584, 20.671], [5.005, 1.374, 22.631], [1.53, 8.821, 13.749], [8.502, 6.621, 22.623], [7.068, 0.867, 18.556], [6.936, 7.487, 18.591], [10.252, 3.858, 20.864], [5.001, 7.993, 21.154], [1.503, 2.744, 21.151], [10.252, 5.33, 22.252], [7.913, 4.822, 15.62], [8.694, 2.77, 15.818], [5.021, 7.753, 19.032], [5.0, 2.743, 21.156], [6.75, 1.335, 20.671], [7.927, 1.667, 14.482], [6.597, 9.468, 18.0], [9.838, 6.69, 16.675], [1.104, 0.252, 18.492], [1.311, 7.58, 13.913], [2.012, 6.985, 18.086], [4.449, 10.459, 15.314], [7.535, 10.15, 10.653], [1.327, 7.981, 18.871], [8.57, 9.926, 11.541]]}, "structure_after_r2SCAN": {"cell_angstrom": [10.5, 10.5, 28.0], "elements": "O Si O Si O O O Si O O Si Si O O Si Si O Si O Si O O O O O O Si O O Si Si O Si O O O O O O O O O Si O Si Si Si Si O O O O O O O O Si Si O O O O Si Si O O Si O O O O Si O O Hf O Hf O O O O O O O Hf Hf O Hf O O O O O O O O O O O Hf O Hf O O O Hf Hf O Hf O Hf O O O O Hf O O O O O Hf Hf Hf O Hf O Hf O O O O O Hf Hf O Hf Hf Hf O Hf O Hf O O O O O B B B O O B", "tags": "1001101011100111000101100011100111001000000110010111100010001011001111101211211111111112221221112222222121112221222121212221111122212112222111221111111111", "positions_angstrom": [[5.943, 1.066, 12.378], [8.084, 5.656, 6.742], [2.458, 1.23, 7.938], [1.354, 2.214, 11.2], [4.107, 6.06, 10.038], [4.621, 7.228, 5.647], [2.126, 3.067, 10.036], [8.967, 0.831, 7.326], [4.077, 7.255, 12.336], [5.894, 8.13, 10.609], [3.477, 3.562, 12.751], [7.81, 8.662, 6.943], [7.625, 8.585, 8.576], [9.312, 4.324, 10.149], [3.209, 6.302, 11.358], [6.64, 9.226, 9.699], [8.011, 5.58, 8.37], [2.859, 3.557, 5.909], [8.404, 7.239, 6.415], [7.029, 5.4, 16.68], [5.014, 1.647, 7.384], [8.551, 6.685, 10.885], [10.4, 2.712, 11.775], [6.356, 9.006, 6.311], [0.539, 3.223, 8.106], [4.599, 8.04, 8.11], [6.084, 2.366, 11.461], [6.497, 6.961, 16.644], [8.867, 4.782, 12.694], [5.016, 5.669, 6.061], [3.93, 6.607, 8.536], [6.59, 6.43, 12.534], [1.242, 7.383, 9.373], [2.863, 4.936, 12.129], [9.648, 1.973, 6.377], [4.716, 5.544, 7.638], [1.17, 0.755, 10.551], [10.43, 6.488, 9.094], [6.643, 5.344, 5.977], [5.637, 10.237, 8.9], [2.336, 6.854, 8.294], [2.965, 3.714, 7.52], [6.07, 1.26, 8.531], [7.64, 2.845, 11.568], [1.87, 9.924, 14.997], [10.417, 3.417, 6.587], [4.815, 8.59, 6.581], [8.197, 6.294, 12.429], [9.85, 0.458, 8.62], [9.8, 9.579, 10.979], [5.943, 8.937, 13.141], [2.447, 2.336, 12.375], [1.832, 7.055, 10.882], [3.967, 4.629, 5.314], [7.546, 1.38, 7.884], [0.984, 8.976, 9.186], [5.637, 7.73, 12.176], [3.644, 0.997, 6.796], [3.87, 9.921, 6.366], [9.304, 4.615, 6.357], [4.965, 3.393, 12.102], [1.226, 3.705, 5.605], [9.052, 5.815, 9.592], [9.054, 3.595, 11.554], [8.76, 9.914, 6.538], [3.258, 1.998, 5.549], [0.175, 10.221, 9.795], [3.452, 9.74, 15.377], [5.838, 2.171, 9.862], [10.062, 3.89, 17.776], [8.459, 10.001, 12.853], [2.073, 2.758, 8.472], [4.943, 1.226, 15.06], [3.507, 9.002, 20.852], [6.845, 0.118, 13.796], [5.756, 4.42, 16.57], [1.754, 7.887, 21.137], [7.216, 1.97, 16.863], [3.223, 7.301, 17.199], [1.717, 5.651, 18.128], [8.928, 7.045, 13.658], [7.857, 5.506, 18.092], [10.607, 3.885, 14.9], [0.872, 9.287, 16.074], [4.82, 8.491, 17.193], [1.758, 2.673, 15.352], [4.057, 10.07, 17.948], [10.505, -0.026, 22.24], [8.754, 4.072, 22.666], [5.252, 4.071, 22.673], [1.662, 0.924, 14.523], [8.756, 1.266, 22.615], [1.757, 9.326, 22.664], [5.222, 1.974, 18.578], [1.181, 6.513, 13.99], [10.543, 1.788, 16.422], [10.504, 9.002, 20.851], [8.753, 9.324, 22.666], [5.254, 6.515, 22.616], [3.506, 5.222, 22.242], [10.502, 1.225, 20.655], [3.507, -0.029, 22.243], [1.752, 6.516, 22.609], [8.605, 2.319, 19.125], [1.75, 1.267, 22.612], [10.674, 9.166, 17.948], [10.467, 1.896, 18.479], [5.754, 9.638, 15.592], [7.005, -0.028, 22.242], [3.507, 3.752, 20.851], [8.753, 2.636, 21.14], [9.237, 0.07, 18.191], [7.001, 3.753, 20.852], [3.506, 1.225, 20.66], [5.255, 9.323, 22.669], [3.164, 1.16, 18.598], [6.999, 6.476, 20.66], [3.292, 3.583, 14.37], [7.002, 9.004, 20.85], [1.751, 2.6, 19.1], [10.504, 6.474, 20.656], [8.753, 7.887, 21.14], [7.003, 5.221, 22.244], [9.885, 5.807, 14.896], [9.134, 7.812, 18.952], [10.248, 5.698, 18.426], [3.136, 2.284, 16.83], [5.227, 2.558, 16.628], [1.757, 4.074, 22.666], [3.506, 6.475, 20.658], [5.258, 1.266, 22.618], [1.703, 8.946, 13.628], [8.756, 6.513, 22.61], [7.322, 0.802, 18.536], [7.184, 7.427, 18.582], [10.506, 3.75, 20.851], [5.254, 7.885, 21.141], [1.756, 2.636, 21.138], [10.506, 5.222, 22.239], [8.126, 4.815, 15.581], [8.903, 2.761, 15.757], [5.264, 7.68, 19.022], [5.254, 2.635, 21.143], [7.003, 1.227, 20.658], [8.105, 1.689, 14.425], [6.837, 9.4, 18.008], [10.102, 6.664, 16.638], [1.358, 0.175, 18.425], [1.442, 7.704, 13.743], [2.252, 6.899, 18.046], [4.67, 10.414, 15.327], [7.552, 10.153, 10.657], [1.532, 7.874, 18.833], [8.598, 9.908, 11.527]]}, "run_times": ["melt and quench of 2 cells with the learned potential PET-MAD, 64 runs (154 atoms): 2,157 to 5,452 s each on 4 vCPUs (AMD EPYC, Intel Xeon).", "r²SCAN relaxation, 128 runs (154 atoms): 102 to 802 s each on 16 vCPUs (AMD EPYC, Intel Xeon).", "HSE06 single point, 4 runs (154 atoms): 323 to 417 s each on 16 vCPUs (AMD EPYC)."]}